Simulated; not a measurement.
{"material": "amorphous SiO₂/largely crystalline HfO₂ with an oxide layer of 50% La and 50% W, at 10.9×10¹⁴ cations/cm²", "family": "thinner and thicker dipole layers between amorphous silica and largely crystalline hafnia", "design": {"dopant": "W", "codopant": "La", "share": 50, "cations": 12}, "added_cations_1e14_per_cm2": {"La": 5.44, "W": 5.44}, "method": "Learned potentials made this structure. NEP89 quenched the two films, and PET-MAD relaxed them, and then, with every mass set to 25 u, melted the middle of the stack at 5000 K, held it at 3200 K for 4.5 ps, cooled it to 1400 K in 9 ps and then to 100 K, and relaxed it. r²SCAN at 500 eV (PAW, Γ point, dipole correction) then relaxed it for up to 12 steps, towards 0.12 eV/Å. Atoms tagged 0 stayed where the potentials put them, and those tagged 2 moved as one body. The undoped stacks' and crystalline oxides' values were calculated beforehand in the DFT code, with the same PAW files. A threshold shift is the vacuum step of a blank, which is the same stack with a layer of HfO₂, less this stack's. The blank's layer has as many cations as this one. What HSE06 adds to the blank is taken from a blank with eight. No cell was tested for whether bonds still join the silica to the hafnia.", "check_against_measurements": "At this dose the method failed its check. With La, Al and Y, mean shifts from the blank were 0.37 V off, where predicting no shift gives 0.29, though the three came out in the measured order. From the stack with no layer, which wasn't the check's zero, they were 0.20 V off. The measured values were interpolated or scaled from other doses, and the other elements and quantities are unchecked at this one. Measured with La alone, in other stacks: −55 mV for each 10¹⁴/cm² (Suarez-Segovia et al., IEEE Electron Device Letters), and −0.35 V from a cap of unknown dose (Sato et al., VLSI Symposium 2008). No measured shift was compared for W.", "limits": "There is no silicon channel, gate metal or fixed charge, and the layer was put at the interface by hand. The potentials have no explicit long-range electrostatics. PET-MAD's energies favour large dipoles more than r²SCAN's do, so it probably exaggerates differences between layers. The slab's free faces can set its gap. The melt's height is fixed by an assumed volume for each oxide, which the added thickness mostly repeats.", "note": "This is one small glass. Its step scatters from glass to glass by 0.6 to 1.2 V, depending on the layer, so only the mean of many is a prediction. A state's shares are as the DFT code divides it among the atoms, and another division would give other shares.", "zero_of_the_shifts": "The blank only adds HfO₂ to HfO₂, which should shift nothing, yet its vacuum step lies 0.41 ± 0.05 V from that of the stack with no layer, for an unknown cause. So the zero of these shifts is unsure by about that much, and those from the blank were mostly more negative than the measured ones.", "threshold_shift_of_all_cells_V": {"mean": -0.725, "standard_error": 0.071, "cells": 125, "mean_from_the_stack_with_no_layer": -0.318}, "r2SCAN": {"vacuum_step_hafnia_less_silica_eV": -1.373, "slab_gap_eV": 3.895, "highest_filled_state_shares": {"O": 0.94, "Si": 0.0, "Hf": 0.04, "W": 0.0, "La": 0.01}, "lowest_empty_state_shares": {"O": 0.39, "Si": 0.0, "Hf": 0.04, "W": 0.51, "La": 0.07}, "threshold_shift_V": -0.025, "largest_force_left_eV_per_angstrom": 0.67, "dopants": {"La": {"effective_coordination_number": 5.61, "oxygen_bond_angstrom": 2.471, "share_of_its_oxygens_on_Si": 0.17, "share_of_its_oxygens_on_Hf": 0.43}, "W": {"effective_coordination_number": 4.1, "oxygen_bond_angstrom": 1.8, "share_of_its_oxygens_on_Si": 0.0, "share_of_its_oxygens_on_Hf": 0.36}}, "Si_O_Si_bridges": 46, "oxygens_on_one_Si": 4, "O_O_bonds": 0}, "structure_from_the_learned_potentials": {"cell_angstrom": [10.5, 10.5, 32.0], "elements": "O Si O O O Si Si Si Si O O Si O O Si O O Si O O O Si O O O O O Si Si Si O O O O O Si O Si O Si O O O Si Si O O O Si Si O O Si O Si O O O O O O Si O O Si O O O O O O Si Hf O O Hf O Hf O Hf O O Hf O Hf O O O O O Hf Hf Hf O O Hf O O O Hf O Hf O Hf O O O O Hf Hf Hf Hf O Hf O O O Hf O O O O O Hf O Hf O O O O Hf O O O O Hf O O O O O Hf O O O O O O W O La La W O O La W O W O O La O O O O O La O La O O O O O W O O O O O O W", "tags": "000101101000011110101101111000110100010111000001100111101000011001010111222211211122221111112221221122221111221112222112212122111112211121222211111111111111111111111111111111111111111", "positions_angstrom": [[9.705, 2.914, 5.323], [5.353, 4.503, 6.734], [2.316, 9.972, 5.848], [6.145, 3.492, 10.566], [0.91, 6.389, 7.663], [9.055, 6.118, 11.981], [5.591, 8.956, 11.004], [0.956, 6.766, 6.064], [1.523, 6.72, 13.038], [6.154, 0.969, 7.929], [7.594, 1.298, 5.761], [10.492, 2.656, 8.473], [0.578, 3.699, 7.378], [6.94, 8.421, 10.292], [4.817, 2.631, 10.908], [1.749, 7.386, 10.026], [2.071, 9.922, 10.328], [9.18, 1.547, 6.099], [5.34, 10.262, 10.156], [6.654, 5.392, 6.354], [1.075, 3.677, 11.742], [2.504, 8.468, 10.973], [1.204, 1.643, 8.851], [7.556, 6.71, 15.594], [7.885, 6.788, 12.815], [0.396, 0.787, 19.318], [9.016, 4.478, 11.939], [7.882, 5.614, 7.36], [3.874, 9.891, 6.384], [2.011, 6.292, 8.849], [0.01, 6.5, 12.572], [6.368, 6.081, 10.062], [5.508, 2.968, 6.217], [2.549, 5.75, 12.206], [10.183, 0.298, 5.75], [0.75, 9.684, 6.313], [4.953, 0.424, 5.681], [7.6, 7.093, 9.669], [9.308, 1.839, 7.698], [2.352, 4.49, 11.236], [10.026, 0.084, 10.201], [3.669, 3.581, 11.515], [0.666, 5.363, 5.241], [6.073, 1.426, 6.363], [3.725, 6.947, 6.546], [9.153, 5.271, 6.515], [5.13, 4.514, 8.355], [2.188, 4.888, 9.653], [10.031, 3.334, 11.426], [10.303, 4.247, 6.056], [4.221, 5.457, 6.089], [9.879, 3.279, 9.812], [0.916, 0.07, 9.333], [9.199, 9.835, 12.697], [6.32, 4.605, 9.441], [3.804, 10.355, 7.948], [9.778, 1.903, 12.136], [2.442, 7.147, 5.61], [4.506, 8.368, 6.309], [0.769, 9.697, 7.946], [0.193, 8.203, 5.847], [6.539, 0.711, 12.491], [6.026, 9.592, 12.463], [7.91, 7.113, 8.01], [4.909, 0.551, 8.898], [2.011, 8.215, 12.522], [7.689, 4.542, 8.581], [4.28, 1.895, 9.586], [3.37, 6.848, 8.143], [4.147, 8.224, 11.023], [8.963, 6.667, 10.419], [9.208, 0.458, 11.577], [0.844, 6.491, 26.32], [0.836, 2.489, 24.752], [0.844, 5.014, 24.937], [4.342, 1.237, 26.333], [4.438, 10.162, 21.781], [7.489, 3.854, 19.202], [2.594, 5.341, 26.753], [10.229, 2.645, 19.096], [4.967, 9.96, 18.823], [9.409, 1.248, 22.673], [6.092, 3.9, 25.226], [6.094, 0.089, 26.759], [0.84, 1.234, 26.332], [7.84, 10.268, 24.938], [5.117, 8.876, 15.237], [1.244, 6.278, 19.557], [2.172, 3.924, 23.002], [4.988, 3.914, 17.101], [4.294, 8.138, 22.514], [4.542, 1.352, 22.828], [7.843, 6.49, 26.323], [4.339, 7.738, 24.745], [0.842, 10.269, 24.931], [1.008, 4.431, 15.889], [2.591, 2.531, 26.707], [7.837, 2.491, 24.747], [0.63, 3.391, 17.555], [10.014, 9.532, 19.724], [6.095, 7.78, 26.7], [7.842, 1.239, 26.331], [4.343, 10.265, 24.944], [2.592, 3.899, 25.231], [9.597, 3.808, 23.126], [2.326, 1.199, 22.343], [4.42, 2.57, 21.398], [10.499, 6.317, 21.98], [6.092, 9.152, 25.228], [9.591, 9.155, 25.217], [8.002, 10.272, 22.532], [1.663, 5.17, 21.486], [8.343, 9.921, 20.666], [4.343, 6.485, 26.328], [2.586, 7.783, 26.698], [9.585, 2.535, 26.709], [7.838, 7.74, 24.738], [0.907, 7.98, 22.618], [9.42, 4.775, 19.305], [9.593, 5.346, 26.751], [4.342, 5.014, 24.938], [3.773, 8.072, 20.405], [9.593, 7.786, 26.688], [5.174, 4.505, 21.498], [4.339, 2.487, 24.748], [2.591, 9.151, 25.223], [8.47, 2.567, 20.493], [3.4, 4.877, 20.267], [0.966, 9.13, 20.93], [6.107, 3.733, 23.152], [7.95, 2.92, 22.442], [9.594, 0.091, 26.748], [6.092, 5.339, 26.751], [9.475, 8.85, 23.077], [2.592, 9.04, 23.207], [0.748, 2.35, 22.647], [2.588, 0.089, 26.752], [5.371, 6.389, 22.245], [7.842, 5.018, 24.935], [0.844, 7.74, 24.734], [6.089, 2.532, 26.702], [9.59, 3.902, 25.232], [6.326, 8.894, 23.07], [7.269, 4.707, 21.183], [3.105, 2.475, 18.672], [1.725, 6.338, 14.611], [0.316, 0.784, 15.826], [5.51, 3.968, 19.508], [10.218, 6.272, 18.709], [10.023, 3.755, 14.924], [8.705, 2.102, 15.469], [7.828, 8.634, 14.087], [6.543, 5.393, 16.113], [2.584, 3.564, 15.134], [0.045, 6.161, 16.966], [2.873, 0.378, 20.182], [10.296, 9.65, 16.257], [4.969, 7.179, 17.887], [3.807, 4.06, 18.48], [3.586, 0.647, 14.145], [10.384, 8.512, 14.946], [7.747, 6.849, 22.342], [8.543, 9.957, 16.304], [2.736, 5.192, 17.542], [4.958, 1.181, 16.367], [0.278, 8.908, 17.882], [4.952, 5.788, 15.321], [4.54, 2.952, 14.655], [7.198, 5.331, 17.827], [3.268, 7.163, 16.149], [9.198, 7.574, 19.408], [6.986, 3.916, 15.222], [6.622, 1.229, 22.639], [7.622, 0.851, 11.288], [0.773, 3.299, 20.802], [4.123, 10.325, 15.594], [2.588, 6.73, 22.335], [2.737, 9.539, 16.467], [6.596, 7.862, 20.247], [8.454, 2.62, 17.92], [5.27, 1.718, 12.182], [7.024, 0.985, 13.989], [5.169, 8.269, 19.295]]}, "structure_after_r2SCAN": {"cell_angstrom": [10.5, 10.5, 32.0], "elements": "O Si O O O Si Si Si Si O O Si O O Si O O Si O O O Si O O O O O Si Si Si O O O O O Si O Si O Si O O O Si Si O O O Si Si O O Si O Si O O O O O O Si O O Si O O O O O O Si Hf O O Hf O Hf O Hf O O Hf O Hf O O O O O Hf Hf Hf O O Hf O O O Hf O Hf O Hf O O O O Hf Hf Hf Hf O Hf O O O Hf O O O O O Hf O Hf O O O O Hf O O O O Hf O O O O O Hf O O O O O O W O La La W O O La W O W O O La O O O O O La O La O O O O O W O O O O O O W", "tags": "000101101000011110101101111000110100010111000001100111101000011001010111222211211122221111112221221122221111221112222112212122111112211121222211111111111111111111111111111111111111111", "positions_angstrom": [[9.705, 2.914, 5.323], [5.353, 4.503, 6.734], [2.316, 9.972, 5.848], [6.156, 3.491, 10.55], [0.91, 6.389, 7.663], [9.112, 6.169, 11.983], [5.624, 8.951, 10.962], [0.956, 6.766, 6.064], [1.603, 6.742, 12.983], [6.154, 0.969, 7.929], [7.594, 1.298, 5.761], [10.492, 2.656, 8.473], [0.578, 3.699, 7.378], [6.98, 8.435, 10.262], [4.826, 2.632, 10.874], [1.746, 7.396, 10.006], [2.119, 9.928, 10.289], [9.18, 1.547, 6.099], [5.374, 10.281, 10.152], [6.654, 5.392, 6.354], [1.099, 3.677, 11.723], [2.556, 8.469, 10.914], [1.204, 1.643, 8.851], [7.602, 6.797, 15.61], [7.949, 6.844, 12.816], [0.596, 0.67, 19.181], [9.056, 4.53, 11.937], [7.882, 5.614, 7.36], [3.874, 9.891, 6.384], [2.011, 6.292, 8.849], [0.073, 6.55, 12.564], [6.402, 6.084, 10.075], [5.508, 2.968, 6.217], [2.589, 5.771, 12.106], [10.183, 0.298, 5.75], [0.75, 9.684, 6.313], [4.953, 0.424, 5.681], [7.634, 7.096, 9.666], [9.308, 1.839, 7.698], [2.37, 4.484, 11.193], [10.071, 0.093, 10.237], [3.687, 3.584, 11.481], [0.666, 5.363, 5.241], [6.073, 1.426, 6.363], [3.725, 6.947, 6.546], [9.153, 5.271, 6.515], [5.13, 4.514, 8.355], [2.182, 4.871, 9.614], [10.045, 3.367, 11.423], [10.303, 4.247, 6.056], [4.221, 5.457, 6.089], [9.882, 3.287, 9.81], [0.934, 0.07, 9.33], [9.268, 9.907, 12.772], [6.324, 4.617, 9.437], [3.804, 10.355, 7.948], [9.755, 1.95, 12.152], [2.442, 7.147, 5.61], [4.506, 8.368, 6.309], [0.769, 9.697, 7.946], [0.193, 8.203, 5.847], [6.543, 0.698, 12.445], [6.035, 9.585, 12.429], [7.91, 7.113, 8.01], [4.909, 0.551, 8.898], [2.126, 8.218, 12.47], [7.689, 4.542, 8.581], [4.271, 1.895, 9.564], [3.37, 6.848, 8.143], [4.194, 8.202, 10.92], [9.004, 6.69, 10.412], [9.242, 0.475, 11.6], [0.945, 6.149, 26.087], [0.937, 2.147, 24.519], [0.945, 4.672, 24.703], [4.443, 0.895, 26.099], [4.539, 9.873, 21.537], [7.606, 3.64, 18.995], [2.694, 4.999, 26.519], [10.329, 2.491, 18.949], [5.256, 9.614, 18.639], [9.536, 0.919, 22.427], [6.192, 3.558, 24.993], [6.195, -0.253, 26.526], [0.941, 0.892, 26.099], [7.941, 9.926, 24.705], [5.282, 8.895, 15.183], [1.395, 5.963, 19.42], [2.323, 3.613, 22.804], [5.2, 3.91, 16.952], [4.42, 7.847, 22.267], [4.721, 1.084, 22.568], [7.943, 6.148, 26.09], [4.44, 7.396, 24.512], [0.943, 9.927, 24.698], [1.166, 4.472, 15.729], [2.692, 2.189, 26.474], [7.938, 2.149, 24.514], [0.63, 3.794, 17.63], [10.269, 9.312, 19.419], [6.195, 7.438, 26.467], [7.942, 0.897, 26.098], [4.444, 9.923, 24.71], [2.693, 3.557, 24.998], [9.689, 3.478, 22.904], [2.462, 0.927, 22.095], [4.535, 2.168, 21.016], [10.596, 6.047, 21.812], [6.193, 8.81, 24.995], [9.692, 8.813, 24.984], [8.158, 9.919, 22.21], [1.743, 4.898, 21.329], [8.576, 9.658, 20.355], [4.444, 6.143, 26.094], [2.687, 7.441, 26.464], [9.685, 2.193, 26.475], [7.939, 7.398, 24.504], [1.036, 7.732, 22.362], [9.419, 4.565, 19.344], [9.694, 5.004, 26.517], [4.442, 4.672, 24.704], [4.145, 7.586, 20.148], [9.693, 7.444, 26.454], [5.244, 4.208, 21.33], [4.44, 2.145, 24.514], [2.692, 8.809, 24.99], [8.614, 2.274, 20.248], [3.483, 4.582, 20.121], [1.141, 8.841, 20.669], [6.088, 3.239, 22.92], [8.057, 2.566, 22.203], [9.694, -0.251, 26.515], [6.193, 4.997, 26.518], [9.592, 8.533, 22.842], [2.718, 8.746, 22.981], [0.868, 2.013, 22.427], [2.688, -0.253, 26.518], [5.514, 6.05, 22.084], [7.942, 4.676, 24.702], [0.945, 7.398, 24.501], [6.19, 2.19, 26.468], [9.691, 3.56, 24.998], [6.444, 8.564, 22.824], [7.342, 4.313, 21.082], [3.2, 2.416, 18.313], [1.888, 6.239, 14.512], [0.645, 1.026, 15.749], [5.625, 3.917, 19.329], [10.438, 5.844, 18.46], [10.2, 3.764, 14.784], [8.866, 2.084, 15.236], [7.804, 8.683, 14.095], [6.632, 5.422, 16.075], [2.74, 3.483, 15.144], [0.314, 6.201, 16.734], [3.111, 0.357, 19.881], [10.783, 9.8, 15.993], [5.351, 6.887, 17.604], [3.943, 4.0, 18.289], [3.756, 0.685, 14.114], [11.239, 8.72, 14.706], [7.912, 6.454, 22.178], [8.981, 9.932, 15.907], [2.968, 5.229, 17.386], [5.168, 1.234, 16.342], [0.648, 9.006, 17.593], [5.04, 5.743, 15.169], [4.707, 3.021, 14.575], [7.489, 5.177, 17.702], [3.423, 7.197, 15.992], [9.585, 7.343, 18.953], [7.162, 4.017, 15.114], [6.773, 0.859, 22.335], [7.657, 0.822, 11.272], [0.891, 3.044, 20.642], [4.335, 10.39, 15.557], [2.708, 6.462, 22.102], [2.937, 9.658, 16.446], [6.947, 7.517, 20.057], [8.628, 2.461, 17.689], [5.29, 1.711, 12.129], [7.004, 0.991, 13.948], [5.529, 7.924, 19.081]]}, "run_times": ["melt and quench of 2 cells with the learned potential PET-MAD, 64 runs (183 atoms): 2,870 to 6,989 s each on 4 vCPUs (AMD EPYC, Intel Xeon).", "r²SCAN relaxation, 127 runs (183 atoms): 169 to 1,057 s each on 16 vCPUs (AMD EPYC, Intel Xeon).", "HSE06 single point, 3 runs (183 atoms): 567 to 1,254 s each on 16 vCPUs (AMD EPYC, Intel Xeon)."]}